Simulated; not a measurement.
{"formula": "Fe5Ni4", "space_group": "I4/mmm", "property": "phonon-limited electrical resistivity", "method": {"name": "Harmonic phonons and their coupling to each spin's electrons by linear response in PBEsol, without spin–orbit coupling, and then the Boltzmann equation with the spins held in the ground state's order, whose result our own script scales to the converged plasma energies", "program": "dft", "known_error": "It leaves out magnons and disorder of the spins, and in our tests it gave 0.24 to 0.79 times the measured resistivities of seven magnets that are ordered at 300 K, and Fe's current a polarisation of 21%, against 77% measured in a film (arXiv:2412.20531)."}, "notes": ["Its metals are perfectly ordered here, and a real alloy of them may not be. The resistivity is the ordered model's. Scattering by disorder is left out, and can far outweigh the phonons', so the disordered alloy's may be many times higher.", "The mesh of phonons stands for a supercell 15 Å wide.", "The resistivity that is given without an axis is the inverse of the conductivity's mean over directions, any mean free path is a mean too, and each plasma energy a root mean square.", "The current is shared between the spins by Ziman's formula, as if only phonons scattered, and no collision flipped a spin.", "Magnons and disorder of the spins are left out. They add to the resistivity and mix the two spins' currents, the more so the nearer the ordering temperature is, which isn't calculated here.", "A magnet's phonons are interpolated plainly, with no correction from the mesh for the Fermi surface, which can put λ a fifth or more off.", "These numbers are for spins that are held in order, which can itself make directions differ. If the real crystal orders only below 300 K, or not at all, then at 300 K its current isn't polarised, and any disordered moments may scatter more than the phonons do.", "It's in PBEsol since we don't run r²SCAN's linear response on magnets.", "The remaining notes are on the crystal's structure and ground state.", "r²SCAN puts the magnetic metals Cr, Fe and Co too low in energy beside many of their compounds, so one that has been made can seem unstable, most of all where that element is among its competing phases.", "r²SCAN can give a metal moments that are too large, or that the real one lacks, and can choose the wrong order."], "caution": "Some of these results are doubtful; see the notes after them.", "values": {"resistivity_300K_microohm_cm": 3.1, "resistivity_by_axis_300K_microohm_cm": {"a": 3.1, "c": 3.0}, "current_weighted_mean_free_path_300K_nm": 53, "currents_spin_polarisation_towards_the_majority_percent": 98, "carriers_by_spin": {"majority": {"plasma_energy_eV": 4.9, "states_at_fermi_level_per_eV_per_atom": 0.16, "electron_phonon_coupling_lambda": 0.078, "transport_electron_phonon_coupling": 0.075}, "minority": {"plasma_energy_eV": 2.0, "states_at_fermi_level_per_eV_per_atom": 0.81, "electron_phonon_coupling_lambda": 1.23, "transport_electron_phonon_coupling": 1.08}}}, "structure": {"cell": {"a": 7.484, "c": 3.64}, "sites": [["Fe", "2a", 0, 0, 0], ["Fe", "8i", 0.3261, 0, 0], ["Ni", "8h", 0.3322, 0.3322, 0]], "relaxed_in": "r²SCAN", "starting_structure": "a calculated one from the Alexandria database"}, "ground_state": {"method": "r²SCAN", "program": "dft", "energy_above_hull_meV_per_atom": 43, "magnetic_order": "ferromagnetic"}, "notes_on_the_results": {"notes": ["The values aren't for the structure given, but for the one to which it relaxes again in PBEsol, where its volume is 3.8% smaller. The moments within its atoms' spheres are 13% below the ground state's, and its net moment is 15.23 μB per formula unit, against the ground state's 17.02.", "Any mean free path isn't scaled to the converged plasma energies, and its convergence wasn't checked. With an eighth of the points on the mesh for the Fermi surface, the resistivity differs by up to 9%. For a spin that carries much of the current, the density of states on the mesh for the Fermi surface is 9% above the converged one, so λ is probably about as much too high. There were 2 runs, in which the phonons' mesh, the k-points and the Fermi surface's mesh stood for supercells of the following widths. At 15, 30 and 89 Å, the Fermi surface wasn't well resolved. The run at 15, 30 and 119 Å gave this result. The phonons' own mesh wasn't refined."]}, "run_times": {"this_property": ["PBEsol single point, 2 runs (9 atoms, spin-polarised): 7 s (81 k-points) and 30 s (1,029 k-points) on 4 vCPUs (Intel Xeon).", "PBEsol relaxation (9 atoms, 360 k-points, spin-polarised, 6 steps): 18 s on 4 vCPUs (Intel Xeon 6975P-C).", "PBEsol DFPT electron–phonon coupling with its ground state and Boltzmann resistivity, 2 runs (9 atoms, 192 k-points, 24-point q-mesh, spin-polarised): 58 min (5,184-point fine k- and q-mesh) and 63 min (12,288-point fine k- and q-mesh) on 60 vCPUs (AMD EPYC).", "Together these used 121 vCPU-hours."]}}